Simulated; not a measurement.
{"formula": "Sr16Ti8O31", "space_group": "P-1", "property": "orbital make-up of the electronic states", "method": {"name": "r²SCAN+U (U = 1.4 eV on Ti), with Löwdin's projections of the states", "program": "our DFT code", "known_error": "In our tests on eleven compounds of Cr to Ni, VASP's U, which acts on other orbitals than our DFT code's, gave the d states 1 to 9 points more of the valence edge, in one made the lowest empty state another band's, and moved the d states' centre up by up to 0.4 eV and the anion's p down by up to 0.6 in the five where those were compared, while another choice of orbitals often changes a share by 10 to 60% of itself."}, "notes": ["Our DFT code projects the states on free atoms' orbitals, made orthogonal by Löwdin's method, and our own script averages over energy, so counts and shares are approximate.", "A shell's centre is the mean energy of the middle 80% of its filled states, over all its element's atoms, and its marks are the means around their 10% and 90% points. Its count includes its share of the bonds, so a formally empty shell has one too.", "What a shell has below the lowest energy that is counted, as in the 2s bands of N, O and F, is left out, so its count can be short.", "Energies are from the Fermi level, and states are counted down to −12 eV. A shell may have gaps between its marks, so its centre is a mean and needn't be a level. Weight in a distant band can pull a mark far out, and the centre too.", "The U lowers the filled states of the shell that it acts on and raises the empty ones, so these figures depend on its size.", "Densities of states are of both spins, and are converged to about 5%, except beside narrow peaks and in dips. Those at the Fermi level are averaged over about 0.1 eV, so beside a steep edge they take in its tail.", "The rest of the states lies in shells that aren't named, such as most elements' outer s, or in no orbital, as between the atoms. Most metals' empty p shells aren't projected on, so their neighbours' counts and shares take in part of that weight.", "The empty d shell of Sr is projected on for the shares, and not for the counts.", "The d shell of Sr is wide enough to take in part of the neighbours' states, so its weight at the Fermi level can be too high.", "The remaining notes are on the crystal's structure and ground state.", "r²SCAN+U can choose the wrong magnetic order, or give one to a crystal that really has none."], "caution": "The crystal's structure or ground state is in some doubt; see the notes after the results.", "structure": {"cell": {"a": 6.868, "b": 11.022, "c": 11.745, "alpha": 117.83, "beta": 102.06, "gamma": 89.93}, "sites": [["Sr", "2i", 0.0928, 0.0271, 0.8033], ["Sr", "2i", 0.0938, 0.5286, 0.8027], ["Sr", "2i", 0.1484, 0.3457, 0.4452], ["Sr", "2i", 0.1595, 0.8519, 0.4483], ["Sr", "2i", 0.3405, 0.3992, 0.0497], ["Sr", "2i", 0.3415, 0.9006, 0.052], ["Sr", "2i", 0.4053, 0.2202, 0.6957], ["Sr", "2i", 0.407, 0.7287, 0.7013], ["Ti", "2i", 0.1233, 0.6873, 0.1229], ["Ti", "2i", 0.1262, 0.1861, 0.125], ["Ti", "2i", 0.3736, 0.5642, 0.3716], ["Ti", "2i", 0.3735, 0.0618, 0.3737], ["O", "1a", 0, 0, 0], ["O", "1c", 0, 0.5, 0], ["O", "1f", 0.5, 0, 0.5], ["O", "2i", 0.0031, 0.2524, 0.002], ["O", "2i", 0.1123, 0.2753, 0.7948], ["O", "2i", 0.1122, 0.773, 0.797], ["O", "2i", 0.1361, 0.1018, 0.4552], ["O", "2i", 0.1551, 0.5971, 0.4629], ["O", "2i", 0.248, 0.1213, 0.2478], ["O", "2i", 0.2498, 0.8743, 0.2503], ["O", "2i", 0.2538, 0.6233, 0.251], ["O", "2i", 0.2579, 0.3744, 0.2574], ["O", "2i", 0.3629, 0.1482, 0.0451], ["O", "2i", 0.3627, 0.6465, 0.0448], ["O", "2i", 0.3786, 0.4815, 0.6916], ["O", "2i", 0.3862, 0.9779, 0.7033], ["O", "2i", 0.4942, 0.2541, 0.4964]], "relaxed_in": "r²SCAN+U (U = 1.4 eV on Ti)", "starting_structure": "a guess, made by putting other elements into another crystal's structure, and relaxing or resizing it with learned potentials"}, "values": {"filled_shells": {"Ti 3d": {"electrons_per_atom": 2.0, "centre_eV": -5.81, "lower_mark_eV": -7.1, "upper_mark_eV": -2.9}, "O 2p": {"electrons_per_atom": 5.2, "centre_eV": -4.83, "lower_mark_eV": -6.6, "upper_mark_eV": -3.5}}, "states_at_the_fermi_level_per_eV_per_atom": 0.016, "mean_states_per_eV_per_atom_in_ranges_from_the_fermi_level": {"−1.5 to 0 eV": 0.024, "−0.3 to 0 eV": 0.029, "0 to 0.3 eV": 0.059, "0 to 1.5 eV": 0.4}, "shares_at_the_fermi_level_percent": {"Ti 3d": 88, "O 2p": 7, "Sr 4d": 3, "the rest": 1}, "states_at_the_fermi_level_per_eV_per_atom_of_its_element": {"Sr 4d": 0.002, "Ti 3d": 0.096, "O 2p": 0.002}}, "ground_state": {"method": "r²SCAN+U", "program": "our DFT code", "energy_above_hull_meV_per_atom": 10, "magnetic_order": "ferromagnetic", "kind_of_order_is_decided_in_this_method": false}, "notes_on_the_results": {"notes": ["Within 1.5 eV of the Fermi level the density of states, per eV and atom and averaged over about 0.1 eV, is highest (0.77) at +0.90 eV. Unaveraged, it is under 0.002, as in a gap or a very light band, from about −3.07 to −0.83 eV.", "The remaining notes are on the crystal's structure and ground state.", "The lowest calculated mixture of competing phases rests on the fitted energy of Ti, with which that metal's compounds are usually off by 0.1 eV for each of its atoms, and seldom by over 0.3. Alloys and other metal-rich compounds of Ti are left out in r²SCAN+U, and one of them might lower the mixture.", "The magnetic order is undecided, since the lowest states are too close to rank with confidence.", "The electrons with a U may settle in several states, and this is the lowest that a search found in this cell.", "The crystal comes out as a metal with its U, which suits insulators: a U favours moments, and an order of charges or orbitals that would open a gap can be missed."]}, "run_times": {"this_property": ["Our DFT code, r²SCAN+U single point with density of states, 2 runs (55 atoms, 45 k-points, 490-point k-mesh for the density of states, spin-polarised): 20 min each on 16 vCPUs (AMD EPYC).", "Of these, the runs added for the analysis of the shells (methods run: r²SCAN+U) used 5.4 vCPU-hours.", "Of these, the runs added for the analysis of the Fermi level (methods run: r²SCAN+U) used 5.2 vCPU-hours.", "A calculation may also rest on runs that weren't added for it."]}}